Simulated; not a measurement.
{"formula": "TiSe", "space_group": "Pnma", "property": "phonon-limited electrical resistivity", "method": {"name": "An attempt at harmonic phonons and their coupling to the electrons by linear response in r²SCAN, without spin–orbit coupling, and then at the Boltzmann equation, whose result our own script scales to the converged plasma energy", "program": "dft", "known_error": "In our tests it gave 0.35 to 1.6 times the measured resistivities of 37 compounds, and typically 0.85 times."}, "notes": ["The remaining notes are on the crystal's structure and ground state.", "A real form can lie above another if it is made at high pressure or temperature. DFT can also misrank two forms, as r²SCAN puts rutile above anatase, and hcp Co above bcc."], "caution": "Some of these results are doubtful; see the notes after them.", "values": {"resistivity_300K_microohm_cm": null}, "structure": {"cell": {"a": 6.464, "b": 3.492, "c": 6.232}, "sites": [["Ti", "4c", 0.0057, 0.25, 0.192], ["Se", "4c", 0.217, 0.25, 0.5832]], "relaxed_in": "r²SCAN", "starting_structure": "a measured one from the Crystallography Open Database"}, "ground_state": {"method": "r²SCAN", "program": "dft", "energy_above_hull_meV_per_atom": 13, "magnetic_order": "antiferromagnetic"}, "notes_on_the_results": {"notes": ["No value is given. The ground state has moments, which a run in PBEsol didn't keep, and this calculation is of the crystal without them.", "The run's numbers follow all the same. They may be far off.", "The DFT code relaxed the crystal again in r²SCAN, where its volume is 0.4% smaller. Linear response gave its harmonic phonons and their coupling to the electrons, on a mesh that stands for a supercell 11 Å wide. The electrons' smearing of 0.4 eV, with which the phonons were calculated, can hide a weak charge-density wave. For the sums over the Fermi surface, the phonons and their coupling were interpolated onto a much denser mesh.", "By the Boltzmann equation, phonons give a perfect crystal 69.2 μΩ cm at 300 K, as the inverse of its mean conductivity. It is 51.5 along a, 64.5 along b and 118 along c.", "Carriers, in r²SCAN: a plasma energy of 2.06 eV, 0.40 states per eV per atom at the Fermi level, and a root mean square speed of 0.27 × 10⁶ m/s. The plasma energy is a root mean square over directions. It is 2.40 along a, 2.14 along b and 1.57 along c.", "Scattering: λ = 0.24, and λ_tr = 0.26 with each collision counted by how much it turns the current. Half of λ_tr comes from phonons under 21.0 meV. The lifetime, by Drude's formula, is 16.6 fs.", "In μΩ cm, the resistivity is 1207 λ_tr over the square of the plasma energy in eV, times 0.93 for how fully 300 K excites the phonons, and times 1.02 for the rest: the current favours the states that scatter least, and the bands change within kT of the Fermi level. With only the temperature and the phonons' excitation changed, as in Ziman's formula, it rises by 0.378% per K at 300 K, and falls to 8.7 μΩ cm at 77 K, where that formula errs high. Half of the resistivity at 77 K comes from phonons under 15.9 meV.", "The mean free path, weighted by the current, is 4.96 nm. A square wire 8 nm wide along a, the best of three directions at right angles, would have 76.6 μΩ cm, if its walls scatter every electron diffusely. Wires in other directions may differ: in our two tests on cubic metals, they gave up to 7% more in NiAl, and about twice as much in ReO₃.", "By Drude's formula, the resistivity is scaled from the plasma energy on the Fermi surface's mesh to the converged one. The mean free path isn't scaled, and its change with the mesh isn't given. With an eighth of the points on the mesh for the Fermi surface, the resistivity comes out 6% lower, and changes by up to 7% along single directions, and the wire's differs by 5%. That is usually mostly the coarser mesh's own error, and no error bar. The full mesh's density of states is within 3% of the converged one. The phonons' own mesh wasn't refined. At q = (0, 0, 0.5), q = (0, 0.5, 0.5), q = (0.5, 0, 0) and q = (0.5, 0.5, 0) in the reciprocal axes of the cell that is given, where a distortion would double the primitive cell, the phonons are merely interpolated, so an instability there could be missed.", "The remaining notes are on the crystal's structure and ground state.", "The crystal lies 13 meV per atom above another structure of this formula, one built by analogy with a form of TiS, in space group P-6m2.", "DFT often gives a metal weak moments that the real one lacks, so this one's may not be real."]}, "run_times": {"this_property": ["r²SCAN single point, 2 runs (8 atoms): 7 s (72 k-points) and 19 s (648 k-points) on 4 vCPUs (AMD EPYC).", "r²SCAN relaxation (8 atoms, 270 k-points, 5 steps): 7 s on 16 vCPUs (AMD EPYC).", "r²SCAN DFPT electron–phonon coupling with its ground state, Boltzmann resistivity and Eliashberg equations (8 atoms, 216 k-points, 8-point q-mesh, 4,096-point fine k- and q-mesh): 36 min on 60 vCPUs (Intel Xeon).", "Together these used 36 vCPU-hours."]}}